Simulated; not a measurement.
{"material": "amorphous Ti₈₈Sc₁₂ oxide", "nominal_atomic_percent": {"O": 65.99, "Sc": 4.08, "Ti": 29.93}, "how_its_cells_were_made": "The learned potential PET-MAD-S 1.6 cooled 6 melts of about 100 atoms (starting temperature 2800 to 3200 K) at 62 to 71 K/ps, with its pressure corrected to DFT's, to 45% of their starting temperature, and then to 300 K in a few ps. VASP, in r²SCAN+rVV10 without spin, then relaxed each glass's atoms and volume at 0 K. Springs kept the hot anions from pairing. So fast a quench leaves more disorder than a real glass has, and the composition may really crystallise or unmix.", "cell": "Number 6 of 6. One cell's values scatter about the glass's.", "atoms_in_the_cell": {"O": 66, "Sc": 4, "Ti": 30}, "structure": {"method": "A learned potential's quench, last relaxed in r²SCAN+rVV10 by our DFT code.", "cubic_cell_side_angstrom": 10.393, "positions_angstrom": {"O": [[1.85, 6.91, 8.2], [4.51, 7.3, 4.96], [0.37, 4.62, 5.1], [4.29, 10.35, 0.58], [4.67, 2.47, 2.4], [2.02, 6.2, 4.02], [5.74, 10.25, 8.94], [6.97, 3.61, 1.8], [8.7, 4.84, 3.37], [2.55, 0.79, 2.21], [7.87, 7.14, 8.89], [5.1, 3.21, 6.49], [2.05, 8.1, 5.89], [2.45, 0.09, 5.92], [1.9, 9.91, 8.37], [5.99, 5.3, 10.22], [1.24, 2.01, 3.9], [3.36, 6.14, 10.05], [8.4, 4.66, 9.68], [4.25, 4.77, 4.25], [7.61, 4.92, 6.84], [6.94, 1.4, 3.8], [7.58, 8.29, 3.83], [10.34, 8.11, 9.94], [9.92, 8.27, 7.15], [5.24, 10.27, 5.54], [7.05, 1.23, 0.6], [10.2, 5.05, 7.52], [5.66, 8.06, 0.06], [9.19, 2.78, 7.45], [2.35, 2.79, 0.73], [9.37, 2.23, 2.25], [1.15, 8.85, 2.02], [5.09, 2.61, 10.26], [6.29, 9.66, 2.21], [9.07, 10.04, 2.39], [6.83, 1.31, 6.62], [5.24, 5.89, 7.66], [0.39, 0.79, 0.75], [6.01, 6.09, 2.43], [3.33, 9.47, 3.76], [6.56, 3.39, 8.59], [1.33, 6.38, 1.35], [8.25, 10.25, 7.95], [3.85, 5.04, 1.85], [6.39, 3.67, 4.31], [1.04, 4.06, 2.33], [3.87, 2.02, 4.63], [8.57, 10.01, 5.23], [0.97, 4.87, 9.85], [2.74, 8.67, 10.28], [9.17, 7.13, 2.14], [9.81, 7.04, 4.88], [8.84, 2.59, 5.07], [3.61, 1.25, 8.45], [3.47, 3.97, 8.64], [7.18, 6.33, 4.95], [2.03, 2.75, 6.47], [3.86, 7.64, 2.06], [4.31, 8.9, 7.47], [8.93, 2.43, 10.0], [0.88, 2.41, 8.93], [0.19, 0.62, 6.79], [8.37, 9.47, 0.1], [2.76, 5.31, 6.43], [7.06, 8.32, 6.78]], "Sc": [[0.19, 5.81, 3.18], [2.32, 3.88, 4.94], [5.71, 5.19, 5.78], [0.95, 6.35, 6.27]], "Ti": [[9.0, 1.02, 0.74], [8.11, 3.06, 3.39], [3.89, 1.8, 0.96], [0.99, 2.09, 2.04], [9.85, 8.62, 1.38], [2.63, 0.83, 4.23], [7.62, 10.1, 3.46], [2.93, 9.27, 1.81], [4.98, 6.52, 0.69], [1.11, 9.34, 6.88], [1.77, 1.55, 7.69], [1.64, 7.19, 9.99], [8.79, 1.12, 6.61], [2.12, 4.73, 0.91], [9.2, 4.14, 6.19], [4.77, 2.81, 8.32], [7.1, 3.11, 10.34], [3.69, 6.45, 3.52], [3.8, 8.89, 5.56], [6.34, 9.81, 0.46], [10.07, 3.85, 8.99], [3.45, 5.69, 8.06], [3.79, 9.78, 9.01], [7.09, 5.45, 8.63], [5.35, 4.1, 2.71], [8.85, 8.57, 8.75], [8.41, 8.08, 5.5], [7.61, 6.45, 3.24], [5.68, 1.89, 5.22], [6.27, 9.9, 7.19]]}}, "density": {"method": "The volume that VASP's r²SCAN+rVV10 gave after the learned potential's quench.", "known_error": "It was 4% from the measured density (root mean square) in 45 oxide glasses and dense films.", "g_per_cm3": 3.95}, "thermal_conductivity": {"method": "Calculated by the harmonic theory of Allen and Feldman, in r²SCAN+rVV10 without spin, by our plane-wave PAW DFT code. That relaxed the cell's atoms again at its volume, to 0.003 eV/Å, and found its force constants by perturbation theory, at 500 eV and Γ. They were interpolated to 4×4×4 wavevectors, with the long-ranged forces of the Born charges. A mode's diffusivity sums its couplings to the others by the heat flux, and we gave that sum's delta function a Gaussian's standard deviation of 1.2 meV, which is four spacings of the lower half of the modes. The modes have Bose–Einstein statistics, and the structure is frozen at every temperature. Anharmonicity, the long free paths of sound waves, any electrons' heat and a film's interfaces are left out.", "known_error": "It usually reads low, and it failed its check on films. For about 55 bulk oxide glasses at room temperature, it gave a median 0.8 of the measured value, and 0.65 to 1.1 for eight in ten. About a quarter of those were measured as diffusivities, which we multiplied by our own heat capacities. For 19 oxide and nitride films the median was 0.8 too, but that range was 0.5 to 1.6, and it predicted the changes between one laboratory's films no better than assuming none. In–Zn and In–Ga–Zn oxides read 0.45 to 0.75, and no oxide of Hf or Zr could be checked. Other temperatures are nearly unchecked, and the cold values can be much lower still, as Si₃N₄'s was at 100 K.", "at_300_k_w_per_m_k": 1.24, "along_x_y_and_z_at_300_k_w_per_m_k": [1.21, 1.25, 1.25], "by_temperature_w_per_m_k": {"100 K": 0.543, "150 K": 0.812, "200 K": 1.01, "250 K": 1.14, "300 K": 1.24, "400 K": 1.36, "500 K": 1.43, "600 K": 1.47}}, "dielectric_response": {"method": "Perturbation theory in r²SCAN+rVV10 by our DFT code, on a shifted 2×2×2 mesh, with the ions' part from the harmonic modes at Γ. One soft mode can dominate that part in a cell.", "known_error": "These weren't themselves checked against measurements. In 356 oxide cells both constants were a median 2% above those of a method in VASP, whose static constant erred by about 25% against measured oxides. That one was 1.6 to 1.8 times too high for five of nine films with much La or Zr, and only 0.4 to 0.6 of the four highest measured constants, those of Nb₂O₅, SrTa₂O₆, LaLuO₃ and a bismuth borate.", "electronic_dielectric_constant": 5.59, "static_dielectric_constant": 30.2, "mean_born_charges_e": {"O": -2.66, "Sc": 4.38, "Ti": 5.28}}, "run_times": ["r²SCAN+rVV10 relaxation, perturbation theory with a field and Allen–Feldman sums in our DFT code (100 atoms): 457 s on 16 vCPUs (AMD EPYC)."]}